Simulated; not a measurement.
{"formula": "CeAs", "space_group": "Fm-3m", "property": "optical response and colour of a metal", "method": {"name": "r²SCAN+rVV10", "program": "dft", "known_error": "In our tests on 21 metals, its reflectance near 633 nm missed the measured one by 4 percentage points in the median, but by 19 to 28 in copper, TiN and AuAl₂, and in an earlier test by 38 in VN."}, "notes": ["The spectrum is that of independent particles, without local fields or spin–orbit coupling. The free electrons' damping isn't calculated, but taken as 0.1 eV. The transitions between bands are smeared by 0.1 eV, and their lifetimes, which would smooth peaks and dips, are left out.", "A reflectance is a flat surface's at normal incidence, and the colour is that of its mirror reflection in daylight. They and ε are means over polarisations. The film is free-standing and has that mean ε, and the sunlight is AM1.5G. The sphere is far smaller than the wavelength, and a value for a range is a mean over photon energy.", "These are the figures of the magnetic order that is given, and can change much with that order. The plasma energy and colour can be far off if the moments are false. Correlation, which makes the electrons of a narrow f band heavier, is left out, so the real plasma energies are probably lower. r²SCAN+rVV10 misplaces the f levels of Ce, so the transitions from or to them are unreliable.", "The lowest plasmon is taken as the first energy at which ε₁ rises through zero with an ε₂ under 2, or under 5 if that zero is sharp. The strongest peak of energy loss can lie far higher. Over 8 eV ε₁ often grazes zero, so the plasmon can be many eV wide, and another zero could have counted. Its energy hasn't been tested against measurement.", "The remaining notes are on the crystal's structure and ground state.", "r²SCAN leaves the 4f electron of trivalent Ce at the Fermi level, which can make an insulator a metal. A partly filled 4f shell has several states in r²SCAN, and a calculation can end in one that is up to 0.1 eV per atom above the lowest.", "r²SCAN+rVV10 can give a metal moments that are too large, or that the real one lacks, and can choose the wrong order."], "caution": "The crystal's structure or ground state is in some doubt; see the notes after the results.", "values": {"unscreened_plasma_energy_of_free_electrons_eV": 1.72, "lowest_plasmon_eV": 10.85, "interband_onset_eV": null, "reflectance_percent": {"450 nm": 37, "550 nm": 37, "633 nm": 37, "650 nm": 36}, "permittivity_at_633_nm": {"ε1": 11, "ε2": 9.2}, "interband_ε2": {"0.5 eV": 9.8, "0.75 eV": 4.0, "1 eV": 2.8, "1.25 eV": 6.3, "1.5 eV": 8.5, "2 eV": 9.5, "3 eV": 10, "5 eV": 8.4}, "colour_CIELAB": {"L*": 67, "a*": 1, "b*": 0, "C*": 1}, "sunlight_absorbed_by_an_opaque_piece_percent": 65, "daylight_through_a_10_nm_film_percent": 39, "absorption_of_a_small_sphere_in_water_um2_per_um3": {"400 to 700 nm": 11, "700 to 1350 nm": 3.5}, "mean_interband_ε2_from_800_to_2500_nm": 5.6}, "structure": {"cell": {"a": 6.054}, "sites": [["Ce", "4a", 0, 0, 0], ["As", "4b", 0.5, 0.5, 0.5]], "relaxed_in": "r²SCAN+rVV10", "starting_structure": "a measured one from the Crystallography Open Database"}, "ground_state": {"method": "r²SCAN+rVV10", "program": "dft", "energy_above_hull_meV_per_atom": 0, "magnetic_order": "ferromagnetic", "kind_of_order_is_decided_in_this_method": false}, "notes_on_the_results": {"notes": ["The mean ε₁ first rises through zero at 0.58 eV, but with an ε₂ of 8.7 that is too damped to count as a plasmon. The lowest zero that is sharp, or has little loss, is the plasmon at 10.85 eV.", "Up to 8 eV, the mean ε₂ of the transitions between bands has local peaks of 10 at 3.2 eV and 9.7 at 6.4 eV. It is already over 1 at 0.3 eV, the lowest energy that is looked at, so no onset is given. A clear window, in which it stays under 1 just above the plasmon, is looked for only where the plasmon lies under 5 eV.", "Between 0.5 and 5 eV, a small sphere of it in water absorbs with its most prominent peak at 0.61 eV, where its cross-section for each volume is 6.3 μm² per μm³ and ε is 0.97 + 7.7i. By 5 eV that cross-section has risen further, to 44. The sphere's plasmon needs ε₁ near −3.5 and a small ε₂.", "The remaining notes are on the crystal's structure and ground state.", "The magnetic order is undecided, since the lowest states are too close to rank with confidence."]}, "run_times": {"this_property": ["r²SCAN+rVV10 single point with independent-particle optics (2 atoms, 16×16×16 k-mesh, 28 empty bands, spin-polarised): 2.0 min on 4 vCPUs (AMD EPYC)."]}}